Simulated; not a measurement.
{"formula": "CaPdGeO5", "space_group": "C2/c", "property": "orbital make-up of the electronic states", "method": {"name": "r²SCAN, with Löwdin's projections of the states", "program": "our DFT code", "known_error": "In our tests on 61 crystals, our DFT code and VASP agreed within 0.05 eV on a centre and 1 point on a share nine times in ten, but another choice of orbitals often changes a share by 10 to 60% of itself, and typically moves a centre by 0.1 eV, or by 0.3 for an early metal's d and 0.7 for a metal's p."}, "notes": ["Our DFT code projects the states on free atoms' orbitals, made orthogonal by Löwdin's method, and our own script averages over energy, so counts and shares are approximate.", "A shell's centre is the mean energy of the middle 80% of its filled states, over all its element's atoms, and its marks are the means around their 10% and 90% points. Its count includes its share of the bonds, so a formally empty shell has one too.", "What a shell has below the lowest energy that is counted, as in the 2s bands of N, O and F, is left out, so its count can be short.", "Energies are from the valence-band top, and states are counted down to −12 eV, or −17 for Ge 4s. A shell may have gaps between its marks, so its centre is a mean and needn't be a level. Weight in a distant band can pull a mark far out, and the centre too.", "The shares of the highest filled and the lowest empty state are means over any states that are degenerate with them. Those within 0.3 eV can differ, since a flatter band nearby can outweigh that state.", "The rest of the states lies in shells that aren't named, such as most elements' outer s, or in no orbital, as between the atoms. Most metals' empty p shells aren't projected on, so their neighbours' counts and shares take in part of that weight.", "The empty d shell of Ca is projected on for the shares, and not for the counts.", "The d shell of Ca is wide enough to take in part of the neighbours' states, so its weight in the filled states can be too high."], "caution": "The crystal's structure or ground state is in some doubt; see the notes after the results.", "structure": {"cell": {"a": 6.626, "b": 8.957, "c": 7.149, "beta": 114.72}, "sites": [["Ca", "4e", 0, 0.3366, 0.25], ["Pd", "4a", 0, 0, 0], ["Ge", "4e", 0, 0.6893, 0.25], ["O", "4e", 0, 0.0889, 0.25], ["O", "8f", 0.1143, 0.2048, 0.6117], ["O", "8f", 0.1849, 0.4368, 0.9321]], "relaxed_in": "r²SCAN", "starting_structure": "a calculated one from the Alexandria database"}, "values": {"filled_shells": {"Pd 4d": {"electrons_per_atom": 7.8, "centre_eV": -4.37, "lower_mark_eV": -6.9, "upper_mark_eV": -1.4}, "Ge 4s": {"electrons_per_atom": 0.5, "centre_eV": -8.48, "lower_mark_eV": -9.0, "upper_mark_eV": -4.8}, "Ge 4p": {"electrons_per_atom": 1.0, "centre_eV": -5.42, "lower_mark_eV": -7.0, "upper_mark_eV": -2.8}, "O 2p": {"electrons_per_atom": 5.0, "centre_eV": -3.73, "lower_mark_eV": -6.8, "upper_mark_eV": -1.5}}, "shares_within_0.3_eV_of_the_valence_band_top_percent": {"O 2p": 70, "Pd 4d": 25, "Ca 3d": 2, "the rest": 3}, "shares_within_0.3_eV_of_the_conduction_band_bottom_percent": {"Pd 4d": 44, "O 2p": 40, "Ge 4s": 2, "Ge 4p": 2, "Ca 3d": 1, "the rest": 10}, "shares_of_the_highest_filled_state_percent": {"O 2p": 71, "Pd 4d": 25, "Ca 3d": 2, "the rest": 2}, "shares_of_the_lowest_empty_state_percent": {"Pd 4d": 46, "O 2p": 36, "Ge 4s": 3, "Ca 3d": 2, "Ge 4p": 2, "the rest": 11}}, "ground_state": {"method": "r²SCAN", "program": "our DFT code", "energy_above_hull_meV_per_atom": 36, "magnetic_order": "none"}, "notes_on_the_results": {"notes": ["The remaining notes are on the crystal's structure and ground state.", "In r²SCAN, a gap as narrow as this crystal's is often half the real one, or less."]}, "run_times": {"this_property": ["Our DFT code, r²SCAN single point with density of states, 2 runs (16 atoms, 180 k-points, 1,089-point k-mesh for the density of states): 28 to 37 s each on 16 vCPUs (AMD EPYC).", "Of these, the runs added for the analysis of the shells (methods run: r²SCAN) used 9.9 vCPU-minutes.", "Of these, the runs added for the analysis of the band edges (methods run: r²SCAN) used 7.5 vCPU-minutes.", "A calculation may also rest on runs that weren't added for it."]}}